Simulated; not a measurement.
{"formula": "Li", "space_group": "Im-3m", "property": "the elastic constants, and the bulk, shear and Young's moduli", "method": {"name": "small strains, starting from the crystal as relaxed in r²SCAN+rVV10", "program": "our DFT code", "run_in": "r²SCAN+rVV10", "as_run": ["Our DFT code strained the relaxed crystal, in r²SCAN+rVV10."], "in_general": "The cell is strained slightly along each independent direction, its atoms are relaxed, and the elastic constants are read from the stresses, in the ground state's own method and magnetic order. The moduli are Hill's means for a dense polycrystal at 0 K. They say how a perfect crystal gives at first, and nothing of when it yields or breaks. Our DFT code, VASP or ABINIT gives the forces and stresses, and our own scripts fit the constants to them. Outside our DFT code they also relax the atoms, and they correct VASP's stress for its cutoff."}, "notes": ["Our DFT code strained the relaxed crystal, in r²SCAN+rVV10."], "caution": "Some of these results are doubtful; see the notes after them.", "structure": {"cell": {"a": 3.474}, "sites": [["Li", "2a", 0, 0, 0]], "relaxed_in": "r²SCAN+rVV10", "starting_structure": "a measured one from the Crystallography Open Database"}, "values": {"bulk_modulus_in_GPa": 13, "shear_modulus_in_GPa": 5, "Young's_modulus_in_GPa": 12}, "notes_on_the_results": {"notes": ["Elastic constants in GPa (atoms relaxed under strains of about 2%): C₁₁ = 14.4, C₁₂ = 12.5, C₄₄ = 11.1.", "A polycrystal, by Hill's mean: bulk modulus 13.1 GPa, shear modulus 4.6 GPa, Young's modulus 12.2 GPa, Poisson's ratio 0.34. The crystal is so anisotropic that the mean is only a rough guide, since Reuss's and Voigt's bounds put the shear modulus between 2.1 and 7.0 GPa."]}, "run_times": {"this_calculation": ["Our DFT code, r²SCAN+rVV10 relaxation in a fixed cell for the elastic constants, 2 runs (1 atom, 27×27×27 k-mesh, 1 step): 5 s each on 16 vCPUs (AMD EPYC)."]}}